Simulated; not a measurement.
{"material": "amorphous SiO₂/largely crystalline HfO₂ with an oxide layer of 50% In and 50% Ti", "family": "dipole layers between amorphous silica and largely crystalline hafnia", "design": {"dopant": "In", "codopant": "Ti", "share": 50}, "added_cations_1e14_per_cm2": {"In": 3.63, "Ti": 3.63}, "method": "Learned potentials made this structure. NEP89 quenched the two films, and PET-MAD relaxed them, and then, with every mass set to 25 u, melted the middle of the stack at 5000 K, held it at 3200 K for 4.5 ps, cooled it to 1400 K in 9 ps and then to 100 K, and relaxed it. r²SCAN at 500 eV (PAW, Γ point, dipole correction) then relaxed it for up to 12 steps, towards 0.12 eV/Å. Atoms tagged 0 stayed where the potentials put them, and those tagged 2 moved as one body. The undoped stacks' and crystalline oxides' values were calculated beforehand in the DFT code, with the same PAW files. A threshold shift is the vacuum step of a blank, which is the same stack with a layer of HfO₂, less this stack's.", "check_against_measurements": "This method missed its check: for six elements, differences between mean shifts were 0.32 V off, where 0.25 was allowed and predicting no change gives 0.44. That supports a large change's direction, and not its size. The other quantities are unchecked. No measured shift was compared for In. Measured with Ti alone, in other stacks: about +0.25 V for 1 nm of its oxide (Maeng et al., Applied Physics Letters 96, 082905, 2010).", "limits": "There is no silicon channel, gate metal or fixed charge, and the layer was put at the interface by hand. The potentials have no explicit long-range electrostatics. PET-MAD's energies favour large dipoles more than r²SCAN's do, so it probably exaggerates differences between layers. The slab's free faces can set its gap. The melt's height is fixed by an assumed volume for each oxide, which the added thickness mostly repeats.", "note": "This is one small glass. Its step scatters from glass to glass by 0.6 to 1.2 V, depending on the layer, so only the mean of many is a prediction. A state's shares are as the DFT code divides it among the atoms, and another division would give other shares.", "zero_of_the_shifts": "The blank only adds HfO₂ to HfO₂, which should shift nothing, yet its vacuum step lies 0.26 ± 0.05 V from that of the stack with no layer, for an unknown cause. So the zero of these shifts is unsure by about that much, and those from the blank were mostly more negative than the measured ones. This layer's mean shift is negative from the blank and positive from the stack with no layer, so the calculation doesn't show which way it moves a threshold.", "threshold_shift_of_all_cells_V": {"mean": -0.048, "standard_error": 0.059, "cells": 126, "mean_from_the_stack_with_no_layer": 0.223}, "r2SCAN": {"vacuum_step_hafnia_less_silica_eV": -1.424, "slab_gap_eV": 3.067, "highest_filled_state_shares": {"O": 0.93, "Si": 0.0, "Hf": 0.05, "Ti": 0.0, "In": 0.01}, "lowest_empty_state_shares": {"O": 0.22, "Si": 0.0, "Hf": 0.03, "Ti": 0.7, "In": 0.05}, "threshold_shift_V": -0.437, "largest_force_left_eV_per_angstrom": 0.808, "dopants": {"In": {"effective_coordination_number": 4.88, "oxygen_bond_angstrom": 2.139, "share_of_its_oxygens_on_Si": 0.13, "share_of_its_oxygens_on_Hf": 0.67}, "Ti": {"effective_coordination_number": 4.85, "oxygen_bond_angstrom": 1.904, "share_of_its_oxygens_on_Si": 0.18, "share_of_its_oxygens_on_Hf": 0.65}}, "Si_O_Si_bridges": 45, "oxygens_on_one_Si": 6, "O_O_bonds": 0}, "structure_from_the_learned_potentials": {"cell_angstrom": [10.5, 10.5, 29.0], "elements": "O O O O Si O Si O O O O O Si O O Si Si Si O Si Si O O O Si O Si O O Si O O O Si O O O O O Si Si O O Si O O O O O Si Si O O O O O O Si Si O Si O O O Si Si O O Si O O Si O Hf Hf O O O O O O O O O O O O Hf O O Hf Hf O O O Hf Hf O O Hf O Hf Hf O Hf Hf Hf Hf O O Hf O Hf O O O O O O O O O O Hf O O O O Hf Hf Hf Hf O O O O Hf O Hf O O Hf O O Ti In O Ti O O O O O In O O O O Ti O In Ti O In O O", "tags": "0100111100100001010001101111000100100000111011001000101111110001101011012121122222111221122212221112111211211122221211112111212221121222222121111111111111111111111111", "positions_angstrom": [[7.958, 3.794, 7.681], [6.122, 8.404, 10.064], [5.118, 6.359, 5.381], [9.864, 5.05, 6.13], [2.887, 9.723, 9.59], [0.876, 2.899, 9.861], [3.447, 5.263, 10.25], [6.762, 6.335, 11.794], [9.252, 0.925, 7.832], [0.346, 1.408, 5.699], [6.481, 3.155, 9.737], [6.62, 9.999, 7.695], [1.799, 3.466, 8.643], [5.679, 4.941, 7.47], [5.818, 0.955, 5.522], [2.187, 5.388, 12.827], [1.825, 1.175, 6.377], [5.62, 7.212, 11.076], [1.164, 7.209, 6.588], [4.845, 2.131, 6.073], [5.746, 4.946, 5.837], [5.885, 1.363, 11.828], [4.598, 2.675, 14.657], [1.703, 10.051, 6.382], [0.906, 1.417, 10.561], [2.826, 8.726, 10.876], [8.35, 6.232, 12.004], [6.458, 0.87, 15.992], [5.318, 7.782, 7.71], [0.31, 5.913, 7.162], [3.46, 8.271, 6.036], [3.337, 4.834, 11.816], [8.858, 8.914, 8.861], [5.643, 9.071, 8.644], [0.363, 8.063, 10.309], [2.117, 8.838, 8.461], [7.311, 4.863, 5.372], [4.976, 3.59, 5.321], [1.847, 2.175, 7.665], [2.095, 8.552, 6.863], [9.581, 7.56, 9.454], [4.573, 9.836, 14.383], [7.541, 0.622, 9.846], [9.296, 1.217, 6.203], [7.286, 2.824, 13.973], [3.242, 3.983, 9.265], [4.357, 10.012, 8.962], [9.771, 6.56, 8.187], [8.281, 2.401, 11.519], [6.4, 3.652, 8.154], [5.002, 7.804, 6.11], [8.697, 2.614, 5.627], [9.761, 2.677, 13.735], [8.28, 0.032, 5.653], [10.133, 0.473, 10.204], [8.605, 4.736, 12.544], [2.222, 6.285, 9.934], [8.922, 0.073, 9.178], [8.472, 3.182, 12.899], [1.652, 6.864, 12.383], [6.719, 10.214, 6.058], [3.318, 1.574, 5.799], [5.481, 2.404, 7.583], [1.08, 1.701, 12.153], [0.829, 2.81, 13.322], [8.514, 4.124, 6.184], [2.217, 0.621, 10.007], [6.064, 8.851, 5.433], [6.948, 1.877, 10.724], [8.849, 6.596, 10.518], [1.253, 4.799, 7.894], [1.748, 7.505, 10.894], [6.156, 2.481, 21.856], [8.753, 9.417, 19.545], [7.621, 2.479, 23.248], [1.965, 7.444, 16.314], [4.578, 6.203, 18.128], [0.903, 5.982, 21.859], [0.904, 9.486, 21.855], [0.906, 2.484, 21.865], [8.879, 9.494, 21.658], [3.667, 7.735, 23.614], [9.717, 0.752, 20.028], [7.484, 1.603, 18.495], [2.852, 5.501, 14.292], [6.474, 4.227, 23.678], [3.63, 9.496, 21.659], [0.879, 0.769, 17.576], [7.1, 8.783, 14.555], [3.666, 4.233, 23.625], [5.043, 7.73, 22.149], [7.626, 5.978, 23.247], [2.647, 0.795, 16.277], [1.229, 7.734, 23.668], [8.882, 2.482, 21.666], [5.037, 0.732, 22.148], [3.098, 2.823, 16.028], [1.982, 2.55, 17.898], [9.955, 9.585, 17.995], [10.288, 0.734, 22.15], [4.78, 0.735, 19.893], [6.035, 7.778, 18.561], [3.168, 9.445, 19.481], [6.479, 7.729, 23.674], [3.327, 6.003, 19.657], [5.84, 0.667, 17.91], [7.626, 9.483, 23.244], [3.383, 2.399, 19.508], [10.017, 2.846, 17.991], [2.188, 0.71, 19.612], [2.376, 5.982, 23.244], [6.153, 9.481, 21.859], [2.374, 2.483, 23.253], [8.913, 4.233, 23.622], [10.301, 5.828, 18.112], [1.222, 0.731, 23.677], [2.171, 4.326, 19.605], [1.861, 9.447, 17.776], [10.044, 4.281, 20.063], [7.497, 4.21, 19.511], [8.913, 0.731, 23.623], [9.971, 7.748, 19.843], [4.755, 4.204, 19.932], [8.678, 5.965, 19.493], [6.47, 0.732, 23.674], [7.138, 6.167, 17.98], [3.664, 0.734, 23.621], [1.225, 4.235, 23.679], [10.291, 7.734, 22.146], [8.808, 2.6, 19.592], [0.418, 7.813, 17.657], [10.29, 4.231, 22.154], [7.483, 7.658, 19.955], [8.88, 5.984, 21.662], [8.918, 7.735, 23.615], [3.633, 5.979, 21.662], [2.375, 9.486, 23.243], [3.631, 2.486, 21.667], [5.038, 4.228, 22.153], [1.983, 4.773, 16.842], [6.154, 5.977, 21.862], [5.914, 4.453, 18.116], [4.7, 7.82, 20.082], [4.653, 2.454, 17.869], [5.418, 8.192, 14.154], [8.294, 1.975, 16.238], [9.475, 7.579, 16.183], [8.252, 7.37, 14.84], [4.796, 6.147, 10.15], [7.119, 3.665, 16.668], [7.074, 9.531, 18.345], [1.749, 2.708, 14.615], [4.55, 9.389, 17.884], [3.265, 9.287, 16.094], [4.497, 4.606, 16.304], [4.426, 7.489, 15.557], [10.062, 1.027, 16.158], [6.836, 6.182, 14.75], [3.143, 6.008, 15.989], [4.917, 7.811, 12.424], [6.056, 4.264, 14.923], [0.792, 4.202, 18.306], [8.966, 7.189, 13.158], [5.685, 1.109, 13.898], [0.981, 4.33, 12.755], [2.169, 7.578, 19.374]]}, "structure_after_r2SCAN": {"cell_angstrom": [10.5, 10.5, 29.0], "elements": "O O O O Si O Si O O O O O Si O O Si Si Si O Si Si O O O Si O Si O O Si O O O Si O O O O O Si Si O O Si O O O O O Si Si O O O O O O Si Si O Si O O O Si Si O O Si O O Si O Hf Hf O O O O O O O O O O O O Hf O O Hf Hf O O O Hf Hf O O Hf O Hf Hf O Hf Hf Hf Hf O O Hf O Hf O O O O O O O O O O Hf O O O O Hf Hf Hf Hf O O O O Hf O Hf O O Hf O O Ti In O Ti O O O O O In O O O O Ti O In Ti O In O O", "tags": "0100111100100001010001101111000100100000111011001000101111110001101011012121122222111221122212221112111211211122221211112111212221121222222121111111111111111111111111", "positions_angstrom": [[7.958, 3.794, 7.681], [6.143, 8.392, 10.046], [5.118, 6.359, 5.381], [9.864, 5.05, 6.13], [2.878, 9.725, 9.584], [0.805, 2.875, 9.8], [3.383, 5.293, 10.356], [6.63, 6.226, 11.751], [9.252, 0.925, 7.832], [0.346, 1.408, 5.699], [6.428, 3.242, 9.721], [6.62, 9.999, 7.695], [1.799, 3.466, 8.643], [5.679, 4.941, 7.47], [5.818, 0.955, 5.522], [2.069, 5.446, 12.912], [1.825, 1.175, 6.377], [5.564, 7.189, 10.998], [1.164, 7.209, 6.588], [4.845, 2.131, 6.073], [5.746, 4.946, 5.837], [5.835, 1.467, 11.684], [4.516, 3.249, 14.17], [1.703, 10.051, 6.382], [0.882, 1.396, 10.487], [2.74, 8.761, 10.89], [8.238, 6.371, 11.899], [6.06, 1.359, 15.661], [5.318, 7.782, 7.71], [0.31, 5.913, 7.162], [3.46, 8.271, 6.036], [3.398, 5.072, 11.992], [8.858, 8.914, 8.861], [5.643, 9.071, 8.644], [0.277, 8.032, 10.364], [2.117, 8.838, 8.461], [7.311, 4.863, 5.372], [4.976, 3.59, 5.321], [1.847, 2.175, 7.665], [2.095, 8.552, 6.863], [9.546, 7.562, 9.43], [4.282, 10.169, 13.981], [7.552, 0.69, 9.824], [9.296, 1.217, 6.203], [7.221, 3.218, 13.838], [3.172, 3.976, 9.414], [4.357, 10.012, 8.962], [9.771, 6.56, 8.187], [8.229, 2.61, 11.414], [6.4, 3.652, 8.154], [5.002, 7.804, 6.11], [8.697, 2.614, 5.627], [9.701, 2.781, 13.54], [8.28, 0.032, 5.653], [10.124, 0.426, 10.189], [8.719, 4.972, 12.532], [2.13, 6.277, 10.042], [8.907, 0.07, 9.164], [8.449, 3.409, 12.775], [1.573, 6.941, 12.476], [6.719, 10.214, 6.058], [3.318, 1.574, 5.799], [5.481, 2.404, 7.583], [1.059, 1.639, 12.077], [0.769, 2.806, 13.166], [8.514, 4.124, 6.184], [2.214, 0.639, 9.938], [6.064, 8.851, 5.433], [6.943, 1.971, 10.646], [8.647, 6.642, 10.383], [1.253, 4.799, 7.894], [1.674, 7.532, 10.962], [5.52, 3.104, 21.462], [8.297, 10.024, 19.148], [6.985, 3.101, 22.855], [1.699, 8.122, 15.81], [4.189, 6.857, 17.737], [0.267, 6.604, 21.465], [0.268, 10.108, 21.462], [0.27, 3.107, 21.472], [8.243, 10.117, 21.264], [3.031, 8.358, 23.221], [9.125, 1.346, 19.698], [6.959, 2.198, 18.103], [2.332, 5.432, 14.526], [5.837, 4.85, 23.284], [2.994, 10.118, 21.266], [0.608, 1.548, 17.14], [6.884, 9.356, 14.151], [3.03, 4.856, 23.232], [4.407, 8.352, 21.755], [6.99, 6.601, 22.854], [3.148, 1.43, 16.275], [0.592, 8.357, 23.274], [8.246, 3.105, 21.273], [4.401, 1.354, 21.754], [3.144, 3.345, 15.616], [1.703, 3.45, 17.319], [9.669, 10.161, 17.733], [9.651, 1.357, 21.757], [4.174, 1.317, 19.472], [5.583, 8.409, 18.245], [2.689, 10.131, 19.061], [5.843, 8.352, 23.28], [2.759, 6.612, 19.173], [5.272, 1.234, 17.506], [6.99, 10.106, 22.851], [2.905, 3.115, 19.095], [9.774, 3.286, 17.796], [1.625, 1.444, 19.08], [1.74, 6.604, 22.851], [5.517, 10.103, 21.465], [1.738, 3.105, 22.859], [8.277, 4.856, 23.228], [9.799, 6.425, 17.761], [0.586, 1.354, 23.283], [1.601, 4.803, 19.523], [1.506, 10.171, 17.196], [9.49, 4.904, 19.674], [7.007, 4.814, 19.167], [8.277, 1.354, 23.229], [9.456, 8.32, 19.512], [4.182, 4.894, 19.513], [8.177, 6.606, 19.108], [5.834, 1.354, 23.28], [6.728, 6.814, 17.599], [3.028, 1.357, 23.228], [0.589, 4.858, 23.286], [9.655, 8.357, 21.752], [8.295, 3.161, 19.195], [0.136, 8.445, 17.308], [9.654, 4.854, 21.76], [6.979, 8.293, 19.613], [8.244, 6.607, 21.268], [8.282, 8.358, 23.221], [2.997, 6.602, 21.268], [1.739, 10.109, 22.849], [2.995, 3.109, 21.273], [4.402, 4.85, 21.759], [1.78, 6.085, 17.414], [5.518, 6.6, 21.469], [5.53, 5.05, 17.768], [4.129, 8.419, 19.693], [4.393, 3.198, 17.588], [5.249, 8.521, 13.916], [7.864, 2.487, 15.923], [9.232, 8.199, 15.812], [8.039, 7.973, 14.507], [4.714, 6.166, 10.064], [6.854, 4.285, 16.346], [6.624, 10.161, 17.961], [1.631, 2.613, 14.492], [4.144, 9.871, 17.554], [3.005, 9.845, 15.657], [4.302, 5.177, 15.974], [4.192, 7.925, 15.309], [9.653, 1.574, 15.876], [6.551, 6.832, 14.468], [2.901, 6.651, 15.978], [4.813, 7.851, 12.28], [5.918, 4.833, 14.54], [0.319, 4.862, 18.172], [8.774, 7.535, 12.886], [5.428, 1.444, 13.659], [1.01, 4.285, 12.526], [1.662, 8.331, 18.956]]}, "run_times": ["melt and quench of 2 cells with the learned potential PET-MAD, 64 runs (166 atoms): 2,006 to 6,057 s each on 4 vCPUs (AMD EPYC, Intel Xeon).", "r²SCAN relaxation, 127 runs (166 atoms): 87 to 971 s each on 16 vCPUs (AMD EPYC, Intel Xeon).", "HSE06 single point, 4 runs (166 atoms): 554 to 1,938 s each on 16 vCPUs (AMD EPYC, Intel Xeon)."]}